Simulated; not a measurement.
{"formula": "Sr2Ni3RhSn4", "space_group": "P-4m2", "property": "plasma frequency and Fermi velocity", "method": {"name": "r²SCAN", "program": "The DFT code and BoltzTraP2 26.3.1", "known_error": "In our tests on 28 metals, its plasma frequencies missed the measured ones by 13% in the median and were mostly too high, most of all in the magnets Fe and FeSn, at 1.7 and 2.6 times the measured."}, "notes": ["BoltzTraP2 interpolated the bands from 252 irreducible k-points. The sums over the Fermi surface are at 300 K, without spin–orbit coupling. The plasma frequency is Drude's, unscreened. All electrons are taken to have one mean free path λ, which isn't calculated. Correlations that make electrons heavier are left out."], "structure": {"cell": {"a": 4.478, "c": 10.494}, "sites": [["Sr", "2g", 0, 0.5, 0.2461], ["Ni", "1a", 0, 0, 0], ["Ni", "2g", 0, 0.5, 0.6265], ["Rh", "1b", 0.5, 0.5, 0], ["Sn", "1c", 0.5, 0.5, 0.5], ["Sn", "1d", 0, 0, 0.5], ["Sn", "2g", 0, 0.5, 0.873]], "relaxed_in": "r²SCAN", "starting_structure": "a calculated one from the Alexandria database"}, "values": {"plasma_frequency_eV": 4.1, "rms_fermi_velocity_1e5_m_per_s": 4.66, "resistivity_times_mean_free_path_1e-16_ohm_m2": 14.3, "lowest_plasma_frequency_eV": 2.93, "highest_plasma_frequency_eV": 4.58, "resistivity_times_mean_free_path_along_best_axis_1e-16_ohm_m2": 11.1, "resistivity_times_mean_free_path_along_worst_axis_1e-16_ohm_m2": 33.4}, "ground_state": {"method": "r²SCAN", "program": "dft", "energy_above_hull_meV_per_atom": 31, "magnetic_order": "none"}, "notes_on_the_results": {"notes": ["The plasma frequency is 4.58 eV in the ab plane and 2.93 along c, with a root mean square of 4.10. On their own k-mesh, these sums have 0.62 states per eV and atom at the Fermi level.", "The resistivity times λ is 11.1 × 10⁻¹⁶ Ω m² in the ab plane and 33.4 along c, with a harmonic mean of 14.3."]}, "run_times": {"this_property": ["r²SCAN single point with band energies (10 atoms, 216 k-points, bands at 50 k-points): 42 s on 4 vCPUs (AMD EPYC).", "r²SCAN single point with band energies, 4 runs (10 atoms, 216 k-points): from 17 s (bands at 105 k-points) to 39 s (bands at 320 k-points) on 16 vCPUs (AMD EPYC), summing to 2.0 min.", "BoltzTraP2, band interpolation and Boltzmann transport, 3 runs (10 atoms, 8 bands): from 4 s (50 irreducible k-points) to 6 s (252 irreducible k-points) on 4 vCPUs (AMD EPYC), summing to 15 s.", "Together these used 35 vCPU-minutes."]}}